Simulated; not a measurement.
{"step": "iPr-amd* → CH3CH(CH2)NC(CH3)NCH(CH3)CH3* + H*", "abbreviations": {"iPr-amd": "N,N'-diisopropylacetamidinate, C8H17N2"}, "face": "NiAl(110)", "about": "Part of a network of reactions for the thermal atomic layer deposition of NiAl on itself. The slab was cut from the crystal at rev-vdW-DF2's lattice (a = 2.881 Å), and is 6.2 Å thick, with its lowest 50% of atoms held and Al and Ni outermost. In rev-vdW-DF2 it had the lowest surface energy of 8 endings of 5 low-index faces that aren't polar, each in its smallest cell, at chemical potentials midway between those of the film's equilibria with its two neighbouring solids. In rev-vdW-DF2's tests of this slab with Cl, CO and an adatom, a finer k-mesh than the energies' moved an energy of adsorption by up to 0.02 eV (1.2%), a wider cell (where the site was the same) by 0.01 eV (1.1%), and more held layers by 0.04 eV (2.9%), where the percentages are of those energies' mean size.", "method": "Plane-wave PAW DFT in our DFT code. rev-vdW-DF2 made the structures and vibrations, from starts that learned potentials proposed, and r²SCAN+rVV10, optB88-vdW and RPBE are single points on those structures. optB88-vdW is close kin to rev-vdW-DF2, so their agreement shows little, and RPBE has no dispersion, so it binds large fragments too weakly. A star marks what is adsorbed. Each fragment is alone in its cell on a clean face, where a film that grows is crowded and rough. Energies are electronic, with no zero-point energy unless they say so. The slab is Al56Ni56, with its lowest 56 atoms held, in a cell of 1.64 nm² by 25 Å, with a dipole correction. Its k-mesh is 2×2 shifted for structures and 3×3 for energies, which are extrapolated from a Gaussian smearing of 0.2 eV. Each energy had a search for lower electronic states. rev-vdW-DF2's also tested for a magnet, and the other methods have spin only where it found one. Wavenumbers are with the slab held still, so by the reduced mass the stretch of a bond to one of its atoms is too low, by up to about half where that atom is much the lighter. Reactants and products are each at their lowest found, and apart, from runs that aren't among those timed here. Atoms count as bonded within 1.22 times the sum of their covalent radii plus 0.1 Å, and hollows of different stacking aren't told apart.", "search": "The learned potential PET-MAD began 18 scans and 40 guesses with the bonds half made, and refined the lowest, which it also tried at 24 other places. Another learned potential climbed from 32 copies of the lowest tops. DFT tried 4 of the lowest paths, and a lower one may exist. Moves between sites and conformers are taken to be faster than the step. One calculator jumped between all these structures, which is the likely cause of any warning on its trajectory's energy.", "known_errors": ["Against 15 barriers of small molecules on Ru, Rh, Ir and NiAl, derived from measurements (three are those of functionals that match molecular beams, one of them RPBE), the mean absolute error was 0.41 eV (46% of the mean size) in rev-vdW-DF2, 0.50 (55%) in r²SCAN+rVV10, 0.35 (39%) in optB88-vdW and 0.16 (18%) in RPBE. On average rev-vdW-DF2 put the 7 from the gas 0.56 eV (77%) too low, the 5 splittings on the surface 0.29 eV (31%) too low and the 3 recombinations 0.28 eV (22%) too high. In rev-vdW-DF2, 29 differences between them of over 0.2 eV (0.87 on average) were 58% off, and 86% had the right sign. So rev-vdW-DF2 missed our pass mark (0.2 eV and 25%, with differences under 50% off and 85% right in sign). RPBE met it. Trends between faces are barely tested. No measured case had a halogen, a precursor or a large ligand, or was on Mo or a silicide.", "A random 162 steps were searched again on PET-MAD alone, about three times as hard and from another seed. In rev-vdW-DF2 its top was over 0.1 eV lower (about 14% of a typical barrier) in 24, and that much higher in 11. Only 10 of the lower ones were converged saddles that lead to the products, and those were at most 0.5 eV lower.", "As a test of the program alone, VASP made r²SCAN+rVV10 single points on the same structures for 1099 steps of smaller fragments without spin. Its barriers differed from our DFT code's by a mean 0.004 eV (0.6% of their mean size), and by at most 0.03."], "outcome": "The top is a saddle that was converged on DFT's forces, with a negative curvature along its mode. DFT relaxations from its two sides gave the structures before and after it. Those could stop at 0.05 eV/Å, so either may be a shelf and no true minimum.", "top_above_the_reactants_eV": {"rev-vdW-DF2": 1.2, "r²SCAN+rVV10": 1.14, "optB88-vdW": 1.31, "RPBE": 1.38, "range": "0.24 eV, 19% of their mean size (0.17 eV without RPBE)"}, "reaction_energy_eV": {"rev-vdW-DF2": 0.41, "r²SCAN+rVV10": 0.22, "optB88-vdW": 0.5, "RPBE": 0.64, "range": "0.42 eV, 95% of their mean size (0.28 eV without RPBE)", "signs": "agree"}, "rates": {"about": "By transition-state theory, at kT/h over the highest in free energy of the top and the two sides, with no tunnelling, diffusion or count of equivalent paths. Where two fragments meet, a constant is per site, and is to be multiplied by both coverages. The adsorbate's atoms vibrate harmonically on a rigid slab, with imaginary modes and those under 50 cm⁻¹ raised to that, which understates the entropy of what is loosely bound.", "°C": [200, 300, 400], "forward": {"rev-vdW-DF2_zero_point_change_to_the_top_eV": -0.14, "rev-vdW-DF2_prefactor_over_the_top_at_300_°C_per_s": "1.8e+12", "log10_rate_constant_per_s": {"rev-vdW-DF2": [1.0, 3.0, 4.4], "r²SCAN+rVV10": [1.6, 3.5, 4.8], "optB88-vdW": [-0.2, 2.0, 3.6], "RPBE": [-1.0, 1.3, 3.0], "range": [2.6, 2.2, 1.8], "range_without_RPBE": [1.8, 1.5, 1.2]}}, "backward": {"rev-vdW-DF2_zero_point_change_to_the_top_eV": 0.02, "rev-vdW-DF2_prefactor_over_the_top_at_300_°C_per_s": "1.1e+13", "log10_rate_constant_per_s": {"rev-vdW-DF2": [4.5, 6.0, 7.1], "r²SCAN+rVV10": [3.1, 4.9, 6.1], "optB88-vdW": [4.3, 5.8, 6.9], "RPBE": [4.8, 6.3, 7.3], "range": [1.7, 1.4, 1.2], "range_without_RPBE": [1.4, 1.1, 1.0]}}}, "in_rev-vdW-DF2": {"apart": {"iPr-amd*": "N to 1 Al (×2)", "CH3CH(CH2)NC(CH3)NCH(CH3)CH3*": "C to 1 Al and 1 Ni; N to 1 Al (×2)", "H*": "H to 1 Al and 2 Ni"}, "along_the_path": {"before": {"eV_against_the_top_on_the_structures_mesh": -0.9, "parting_C24–H27_Å": 1.1, "bonded": "N to 1 Al (×2)"}, "top": {"eV_against_the_top_on_the_structures_mesh": 0.0, "parting_C24–H27_Å": 1.56, "bonded": "N to 1 Al (×2); C to 1 Ni; H to 1 Ni"}, "after": {"eV_against_the_top_on_the_structures_mesh": -0.74, "parting_C24–H27_Å": 2.94, "bonded": "N to 1 Al (×2); C to 1 Al and 1 Ni; H to 1 Al and 2 Ni"}}, "at_the_top": {"bonds_to_the_slab_Å": {"N6–Al(s)": [1.97], "N17–Al(s)": [1.99], "C24–Ni(s)": [2.14], "H27–Ni(s)": [1.54]}, "own_bonds_Å": {"C1–C5": 1.51, "C5–N6": 1.34, "N6–C7": 1.48, "C7–C9": 1.53, "C7–C13": 1.53, "C5–N17": 1.34, "N17–C18": 1.48, "C18–C20": 1.53, "C18–C24": 1.54}, "bader_charge_e": -1.18, "bader_charges_e": {"C1": 0.02, "C5": 1.03, "N6": -1.34, "C7": 0.31, "C9": 0.02, "C13": 0.01, "N17": -1.33, "C18": 0.35, "C20": 0.01, "C24": -0.17}, "work_function_eV": {"clean": 4.87, "with_it": 3.87}, "d_band_centre_of_the_bonded_atoms_when_clean_eV": -1.54, "largest_move_of_a_slab_atom_Å": 0.21, "wavenumbers_cm-1": "1021i 44 62 86 93 117 123 141 155 176 179 192 203 239 274 301 325 346 411 417 435 461 521 527 574 639 693 726 782 830 870 897 918 928 968 982 1007 1018 1054 1100 1115 1119 1128 1162 1184 1279 1292 1307 1326 1346 1348 1355 1368 1404 1409 1414 1421 1424 1431 1433 1446 1449 1458 1486 1680 2645 2914 2931 2938 2939 2950 2965 2987 2994 3000 3007 3010 3013 3015 3017 3136", "structure_Å": "C1 0.00 0.00 4.27; H2 -0.49 -0.87 4.69; H3 0.97 0.13 4.77; H4 -0.62 0.87 4.52; C5 0.13 -0.09 2.77; N6 -0.51 -1.05 2.08; C7 -0.96 -2.31 2.71; H8 -1.17 -2.96 1.82; C9 0.12 -3.07 3.47; H10 -0.21 -4.11 3.62; H11 1.05 -3.09 2.89; H12 0.35 -2.66 4.47; C13 -2.31 -2.21 3.44; H14 -2.71 -3.23 3.60; H15 -3.04 -1.65 2.83; H16 -2.24 -1.72 4.42; N17 0.85 0.84 2.11; C18 1.40 1.98 2.87; H19 0.81 2.10 3.80; C20 2.85 1.72 3.28; H21 3.23 2.55 3.89; H22 2.94 0.79 3.85; H23 3.50 1.61 2.40; C24 1.22 3.31 2.11; H25 2.10 3.94 2.22; H26 0.37 3.87 2.52; H27 0.28 2.85 0.95; Al(s) -0.99 -0.88 0.18; Al(s) 1.37 0.73 0.20; Ni(s) 1.38 3.31 -0.02"}}, "notes": ["Whatever has over nine atoms other than H is in a wider cell than the rest. Each energy is taken against its own cell's clean slab."], "run_times": ["a search for a fragment's poses with the learned potential PET-MAD (139 atoms): 1,206 s on 16 vCPUs (AMD EPYC).", "a search for a step's saddles with the learned potential PET-MAD (139 atoms): 1,498 s on 16 vCPUs (AMD EPYC).", "rev-vdW-DF2 search for a saddle and its ends in our DFT code, with the learned potential PET-MAD choosing the steps, 2 runs (139 atoms): 1,100 to 1,716 s each on 16 vCPUs (AMD EPYC).", "rev-vdW-DF2 relaxation of a slab in our DFT code (112 atoms): 39 s on 16 vCPUs (AMD EPYC).", "rev-vdW-DF2 single point on a slab in our DFT code, with a search for lower electronic states, 3 runs (112 to 139 atoms): 30 to 557 s each on 16 vCPUs (AMD EPYC).", "r²SCAN+rVV10 single point on a slab in our DFT code, with a search for lower electronic states, 2 runs (112 to 139 atoms): 181 to 324 s each on 16 vCPUs (AMD EPYC).", "optB88-vdW single point on a slab in our DFT code, with a search for lower electronic states, 2 runs (112 to 139 atoms): 49 to 118 s each on 16 vCPUs (AMD EPYC).", "RPBE single point on a slab in our DFT code, with a search for lower electronic states, 2 runs (112 to 139 atoms): 39 to 79 s each on 16 vCPUs (AMD EPYC).", "searches for saddles and their ends with a learned potential, and not DFT (139 atoms): 10 s on one shared H100.", "rev-vdW-DF2 force constants of an adsorbate by finite differences in our DFT code, 5 runs (139 atoms): 1,051 to 1,318 s each on 16 vCPUs (AMD EPYC)."]}